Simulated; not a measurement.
{"formula": "Er3NiGaS7", "space_group": "P6_3", "property": "dielectric response", "method": {"name": "r²SCAN finite displacements for the vibrations and the Born charges, by forces and Berry phases, and HSE06 perturbation theory for the electronic permittivity, at 0 K, in its magnetic order", "program": "our DFT code", "known_error": "In our tests of this method on magnetic insulators in which HSE06 gave a value, most of them with a U, the electronic permittivity was typically 5% from the measured one (12 crystals, whose mean errors reached 10%), and the static one typically 7% (15, many measured at room temperature, whose mean errors reached 21%), but no tested crystal had 4f in the core."}, "notes": ["The indices and the reflectance, at normal incidence, hold well below the gap and above the vibrations, and the polarisability is by Clausius and Mossotti's relation. A single permittivity is a mean over directions, and the single index and the reflectance follow from the mean electronic permittivity. The principal indices are listed lowest first, and the birefringence is their spread.", "Tensors have x along a and y in the plane of a and b, and a Born tensor is that of the atom at its site's listed position, with a row for each direction of the field. An element's sites are numbered in the structure's order.", "The listed frequencies are harmonic, at Γ and transverse, with each degenerate set given once. Stability away from Γ wasn't calculated.", "The static permittivity is for a cell that keeps its shape, so it leaves out any part from a piezoelectric strain.", "The remaining notes are on the crystal's structure and ground state.", "Er is calculated as trivalent, with its 4f electrons held in the core, so their moment and levels are left out. Its PAW file is pslibrary's, regenerated with an added f projector that was set by agreement with VASP.", "r²SCAN can choose the wrong magnetic order, or give one to a crystal that really has none."], "caution": "Some of these results are doubtful; see the notes after them.", "values": {"static_permittivity": 14.9, "electronic_permittivity": 6.59, "ionic_permittivity": 8.36, "refractive_index": 2.57, "principal_refractive_indices": [2.546, 2.546, 2.607], "birefringence": 0.061, "reflectance_below_the_gap": 0.193, "electronic_polarisability_Å3_per_formula_unit": 37.0, "static_permittivity_tensor": [[15.0, 0, 0], [0, 15.0, 0], [0, 0, 14.9]], "electronic_permittivity_tensor": [[6.48, 0, 0], [0, 6.48, 0], [0, 0, 6.8]], "born_charges_e": [{"site": "Er", "mean": 4.03, "tensor": [[3.39, -0.17, 0.19], [-0.06, 4.96, 0.6], [0.12, -0.05, 3.73]]}, {"site": "Ni", "mean": 1.39, "tensor": [[0.92, -0.04, 0], [0.04, 0.92, 0], [0, 0, 2.33]]}, {"site": "Ga", "mean": 2.64, "tensor": [[2.45, 0.05, 0], [-0.05, 2.45, 0], [0, 0, 3.02]]}, {"site": "S1", "mean": -2.4, "tensor": [[-2.25, -0.02, 0], [0.02, -2.25, 0], [0, 0, -2.69]]}, {"site": "S2", "mean": -2.33, "tensor": [[-2.51, 0.23, 0.23], [0.25, -2.4, -0.07], [0.4, -0.08, -2.08]]}, {"site": "S3", "mean": -2.24, "tensor": [[-2.29, -0.01, 0.14], [-0.14, -1.9, -0.58], [0.05, -0.27, -2.54]]}], "infrared_active_frequencies_cm-1": [47, 78, 92, 99, 114, 127, 143, 153, 180, 205, 207, 210, 236, 236, 239, 251, 268, 295, 297, 360, 363, 397], "permittivity_that_each_adds": [0.0, 0.04, 0.52, 0.09, 0.05, 1.44, 0.14, 0.53, 0.12, 1.19, 0.07, 2.45, 0.42, 0.28, 0.15, 0.06, 0.47, 0.09, 0.01, 0.02, 0.14, 0.09], "other_optical_frequencies_cm-1": [68, 68, 86, 87, 92, 118, 122, 143, 156, 173, 186, 199, 209, 234, 249, 250, 257, 264, 268, 293, 305, 364, 371, 396], "highest_polar_longitudinal_frequency_cm-1": 409}, "structure": {"cell": {"a": 9.484, "c": 6.123}, "sites": [["Er", "6c", 0.1559, 0.3766, 0], ["Ni", "2a", 0, 0, 0.3358], ["Ga", "2b", "1/3", "2/3", 0.4273], ["S", "2b", "1/3", "2/3", 0.7933], ["S", "6c", 0.087, 0.567, 0.2671], ["S", "6c", 0.1027, 0.2336, 0.5962]], "relaxed_in": "r²SCAN", "starting_structure": "a calculated one from the Materials Project"}, "ground_state": {"method": "r²SCAN", "program": "our DFT code", "energy_above_hull_meV_per_atom": 14, "magnetic_order_without_4f_moments": "antiferromagnetic"}, "notes_on_the_results": {"notes": ["Perturbation theory here doesn't take r²SCAN with spin, so the electronic permittivity is HSE06's, on the same structure. The field's k-mesh was a little too coarse. So HSE06's response is corrected by half of the change that PBEsol+U shows from that mesh to a converged one, since HSE06's electronic permittivity changed by about that share in our tests. Uncorrected, the mean electronic permittivity is 6.46.", "Of the 8.36 that the ions add to the mean permittivity, 2.45 comes from the vibration at 210 cm⁻¹ (kinetic energy 77% S and 13% Ni), 1.44 from that at 127 cm⁻¹ (44% Er, 24% Ni and 24% S) and 1.19 from that at 205 cm⁻¹ (70% S, 17% Ni and 10% Er). The lowest vibration that adds 0.1 or more is at 92 cm⁻¹ (79% Er), and adds 0.52. The polar vibrations' mean frequency, weighted by what each adds and taken over inverse squares, is 164 cm⁻¹.", "The lowest optical vibration's kinetic energy is 90% Er, and the highest one's 78% S and 22% Ga.", "A comparison in PBEsol, with a U of 6.2 eV on Ni, on the crystal relaxed again, gave no result. One of its runs stopped before its end. That relaxation, and any run in PBEsol with phonons or Berry phases, count in this record's times, but not in its values.", "The remaining notes are on the crystal's structure and ground state.", "Without a U, the gap in r²SCAN of a compound with moments on an open d shell can be several times too narrow."]}, "run_times": {"this_property": ["Our DFT code, r²SCAN finite-difference Γ-point phonons with their ground state (24 atoms, 45 k-points, spin-polarised): 26 min on 16 vCPUs (AMD EPYC).", "Our DFT code, r²SCAN single point with Berry-phase polarisation, 25 runs (24 atoms, 45 k-points, spin-polarised): 17 to 48 s each on 16 vCPUs, summing to 14 min.", "Our DFT code, HSE06 single point (24 atoms, 12 k-points, spin-polarised): 4.4 min on 16 vCPUs (AMD EPYC).", "Our DFT code, HSE06 DFPT permittivity and Born charges with their ground state (24 atoms, 12 k-points, spin-polarised): 27 min on 32 vCPUs (AMD EPYC).", "Our DFT code, PBEsol+U single point (24 atoms, 36 k-points, spin-polarised): 84 s on 4 vCPUs (AMD EPYC).", "Our DFT code, PBEsol+U single point, 2 runs (24 atoms, 96 k-points, spin-polarised): 47 to 58 s each on 16 vCPUs (AMD EPYC).", "Our DFT code, PBEsol+U single point with band energies, 6 runs (24 atoms, 96 k-points, spin-polarised): from 47 s (bands at 9 k-points) to 94 s (bands at 59 k-points) on 16 vCPUs (AMD EPYC), summing to 7.0 min.", "Our DFT code, PBEsol+U DFPT permittivity and Born charges with their ground state (24 atoms, 12 k-points, spin-polarised): 1.8 min on 16 vCPUs (AMD EPYC).", "Our DFT code, PBEsol+U DFPT permittivity and Born charges with their ground state (24 atoms, 45 k-points, 288-point k-mesh for the field's response in a reduced basis, spin-polarised): 9.0 min on 32 vCPUs (Intel Xeon).", "Our DFT code, PBEsol+U relaxation (24 atoms, 36 k-points, spin-polarised, 8 steps): 3.0 min on 16 vCPUs (AMD EPYC).", "Our DFT code, PBEsol+U DFPT Γ-point phonons, permittivity and Born charges with their ground state, unfinished (24 atoms, 45 k-points, spin-polarised): 75 min on 16 vCPUs (AMD EPYC).", "Together these used 55 vCPU-hours."]}}